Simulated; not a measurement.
{"formula": "Na2Ta4O11", "space_group": "R-3c", "property": "the gap and the moments in a hybrid functional", "method": {"name": "a hybrid functional, starting from the crystal as relaxed in r²SCAN", "program": "dft", "settings": {"hybrid": "r2SCAN0"}, "run_in": "r²SCAN0", "as_run": ["The DFT code calculated the crystal as relaxed in r²SCAN, with no atom moved, in r²SCAN0, which has 25% exact exchange at every range, with the rest of exchange and correlation from r²SCAN."], "in_general": "Bands and any moments are made self-consistent in the hybrid from the ground state's magnetic order, with atoms held and without spin–orbit coupling. The less a crystal screens, the more exact exchange it needs. In our tests against 125 nonmagnetic solids' measured gaps, HSE06 was mostly nearer where PBE0 gave under 5 eV, which averaged 0.5 too wide. PBE0 was nearer above. Beyond 6.5 eV both fell short. The DFT code gives the levels and the moments, and our own scripts find the band edges among them."}, "notes": ["The DFT code calculated the crystal as relaxed in r²SCAN, with no atom moved, in r²SCAN0, which has 25% exact exchange at every range, with the rest of exchange and correlation from r²SCAN."], "structure": {"cell": {"a": 6.212, "c": 36.685}, "sites": [["Na", "12c", 0, 0, 0.1655], ["Ta", "6b", 0, 0, 0], ["Ta", "18e", 0.3633, 0, 0.25], ["O", "12c", 0, 0, 0.0939], ["O", "18e", 0.752, 0, 0.25], ["O", "36f", 0.0319, 0.2775, 0.5307]], "relaxed_in": "r²SCAN", "starting_structure": "a measured one from the Crystallography Open Database"}, "values": {"band_gap_by_r²SCAN0_in_eV": 6.12}, "notes_on_the_results": {"notes": ["Band gap (r²SCAN0): 6.12 eV, indirect, from Γ to the zone-boundary point k = (0, 0.5, 1). The least direct gap is 6.25 eV, at the zone-boundary point k = (0, 0.5, 1). r²SCAN's own gap is 4.01 eV, and its least direct gap is 4.12 eV. Here k is in the reciprocal axes of the conventional cell."]}, "run_times": {"this_calculation": ["r²SCAN0 single point with band energies (34 atoms, 16 k-points, bands at 2 k-points): 48 s on 16 vCPUs (Intel Xeon)."]}}